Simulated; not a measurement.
{"formula": "TaNiPt", "space_group": "Ama2", "property": "relaxed structure and formation energy", "method": {"name": "r²SCAN", "program": "dft", "known_error": "On alloys and other crystals with few anions or none in our tests, it missed measured formation enthalpies by 0.05 eV per atom and volumes by 1.5% on average. Its competing phases and elements may have used any of our builds. Put on one zero, their energies agreed within 0.13 meV per atom in nine of ten, but about one magnetic run in fifty ended in another state."}, "notes": ["A learned potential took the relaxation's first steps, and DFT finished it. No distortion of lower symmetry was looked for, except any that an order of spins or orbitals brings, so the crystal may be unstable against one.", "The values with spin–orbit coupling rest on a further run, with no atom moved. All the others leave it out.", "The hull is built from a list of measured and predicted phases of these elements, in the same method. Most of those were relaxed by a learned potential and then loosely by DFT, which in a few left the potential's cell as it was.", "In our tests the cohesive energies of 22 transition metals missed by 0.4 eV per atom on average, and a compound carries its elements' errors in proportion.", "The states at the Fermi level are averaged over about 0.1 eV.", "The formation energy is relative to bcc Ta, ferromagnetic fcc Ni and fcc Pt.", "Our list of phases has no other structure of this formula, so none was compared."], "values": {"formation_energy_eV_per_atom": -0.587, "energy_above_hull_meV_per_atom": 1, "cohesive_energy_eV_per_atom": 6.68, "band_gap_eV": 0.0, "states_at_fermi_level_per_eV_per_atom": 0.38, "unenhanced_sommerfeld_coefficient_mJ_per_K2_per_mol_of_atoms": 0.9, "density_g_per_cm3": 16.51, "volume_Å3_per_atom": 14.58, "magnetic_order": "none", "formation_energy_with_spin_orbit_eV_per_atom": -0.587, "band_gap_with_spin_orbit_eV": 0.0, "states_at_fermi_level_with_spin_orbit_per_eV_per_atom": 0.39, "dimensions_of_bonding": 3, "is_polar": true, "nearest_neighbours_Å": {"Ta–Ni": 2.6, "Ta–Pt": 2.67}, "neighbours": {"Ta": "5 Ni at 2.60 to 2.81 Å, 5 Pt at 2.67 to 2.76 Å and 4 Ta (2 at 3.18 and 2 at 3.37 Å)", "Ni": "5 Ta at 2.60 to 2.81 Å, 5 Pt (1 at 2.68 and 4 at 2.71 Å) and 2 Ni at 3.10 Å", "Pt": "5 Ta at 2.67 to 2.76 Å, 5 Ni (1 at 2.68 and 4 at 2.71 Å) and 2 Pt at 3.10 Å"}, "lowest_mixture_of_other_formulas": [{"formula": "TaNi2Pt", "space_group": "Pmn2_1", "share_of_atoms": 0.667, "formation_energy_eV_per_atom": -0.537, "structure_is_from": "our own calculations"}, {"formula": "TaPt", "space_group": "P4/mmm", "share_of_atoms": 0.333, "formation_energy_eV_per_atom": -0.69, "structure_is_by_analogy": true}], "energy_above_that_mixture_meV_per_atom": 1}, "structure": {"cell": {"a": 4.609, "b": 4.641, "c": 8.179}, "sites": [["Ta", "4b", 0.25, 0.2356, 0], ["Ni", "4b", 0.25, 0.224, 0.3433], ["Pt", "4b", 0.25, 0.2242, 0.6712]], "relaxed_in": "r²SCAN", "before_relaxation": {"source": "a calculated one from the Open Quantum Materials Database", "space_group": "Ama2", "cell": {"a": 4.643, "b": 4.679, "c": 8.219}, "sites": [["Ta", "4b", 0.25, 0.2337, 0], ["Ni", "4b", 0.25, 0.2223, 0.3425], ["Pt", "4b", 0.25, 0.222, 0.6703]]}}, "notes_on_the_results": {"notes": ["The relaxed crystal is itself among the listed phases, one from OQMD.", "No lower state came from starting with parallel spins."]}, "run_times": {"relaxation_and_ground_state": ["The learned potential PET-OMat, first guess at the structure, which DFT may not use (6 atoms): 9 s on 4 vCPUs (AMD EPYC).", "r²SCAN single point, 5 runs (6 atoms): from 9 s (448 k-points, light settings) to 21 s (972 k-points) on 4 vCPUs (AMD EPYC), summing to 74 s.", "r²SCAN relaxation (6 atoms, 448 k-points, 5 steps): 23 s on 4 vCPUs (AMD EPYC).", "r²SCAN single point with band energies (6 atoms, 560 k-points, bands at 386 k-points): 16 s on 16 vCPUs (AMD EPYC).", "r²SCAN single point with density of states (6 atoms, 256 k-points, 2,048-point k-mesh for the density of states): 27 s on 4 vCPUs (AMD EPYC).", "r²SCAN+SOC single point with density of states (6 atoms, 256 k-points, 2,048-point k-mesh for the density of states): 29 s on 16 vCPUs (AMD EPYC).", "Together these used 21 vCPU-minutes."]}}